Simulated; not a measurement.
{"formula": "Cs4MnGe3Br12", "space_group": "Im-3m", "property": "Bader charges", "method": {"name": "r²SCAN+U+rVV10 (U = 1.7 eV on Mn), with Bader's analysis of the density", "program": "our DFT code", "known_error": "In our tests on over 100 crystals, our DFT code's and VASP's mean charges of an element differed by 0.01 e in the median, and by about 0.3 e at most, in perchlorates, where our DFT code's match a calculation with all the electrons."}, "notes": ["Sites are numbered by element in the order of the structure's list, and are given only where an element's atoms differ by 0.05 e or more.", "A Bader charge is not an oxidation state: in a salt it's usually smaller, and in an alloy it also counts how the atoms share the space.", "Our own script averages the atoms' charges, and gives any maximum of the density on a bond between two like atoms of a non-metal or metalloid to those atoms.", "The remaining notes are on the crystal's structure and ground state.", "In our tests on five chlorides and bromides, the gap in r²SCAN with a U was up to 1.5 eV too narrow.", "r²SCAN+U+rVV10 can choose the wrong magnetic order, or give one to a crystal that really has none."], "structure": {"cell": {"a": 10.935}, "sites": [["Cs", "8c", 0.25, 0.25, 0.25], ["Mn", "2a", 0, 0, 0], ["Ge", "6b", 0, 0.5, 0.5], ["Br", "12d", 0.25, 0, 0.5], ["Br", "12e", 0.2455, 0, 0]], "relaxed_in": "r²SCAN+U+rVV10 (U = 1.7 eV on Mn)", "starting_structure": "a calculated one from the Alexandria database"}, "values": {"mean_charges_e": {"Cs": 0.86, "Mn": 1.35, "Ge": 1.01, "Br": -0.65}, "charges_of_unlike_sites_e": {"Br1": -0.62, "Br2": -0.69}, "mean_basin_volumes_Å3": {"Cs": 38.4, "Mn": 12.3, "Ge": 16.8, "Br": 36.5}}, "ground_state": {"method": "r²SCAN+U+rVV10", "program": "our DFT code", "energy_above_hull_meV_per_atom": 19, "magnetic_order": "antiferromagnetic"}, "run_times": {"this_property": ["Our DFT code, r²SCAN+U+rVV10 single point with Bader charges (40 atoms, 32 k-points, spin-polarised): 1.7 min on 16 vCPUs (Intel Xeon)."]}}